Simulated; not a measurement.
{"material": "Pm-3m NiAl(110) on P4/mmm TiAlN₂(110) [rock salt (100)]", "family": "joints between two conductors", "design": {"substrate": "TiAlN2", "film": "NiAl", "fit": 1}, "method": "One abrupt interface between two stoichiometric slabs in vacuum, at 0 K, with the film strained to the substrate. Indices are on the axes of each space group's standard setting. Each crystal was relaxed beforehand in r²SCAN+rVV10 in VASP. The learned potential PET-MAD ranked its faces and endings, and with D3 chose the arrangement, and but for magnetic metals and some other magnets set the film's thinning and inner displacements and each slab's far face, which DFT holds as they are. r²SCAN+rVV10 in our DFT code (PAW, 480 eV, dipole correction) relaxed up to 6 Å on each side of the interface, and the same atoms of each slab alone, for up to three pairs of endings. The values are those of the pair with the highest work of separation less the cost of its two cuts, which is the potential's less what the bare slabs gain in DFT.", "check_against_measurements": {"summary": "The works were compared with published values for 30 pairs. The 6 pairs of solid elements, whose values rest on estimated surface energies, were 0.27 J/m² off (root mean square), but the 24 of a metal on a carbide, nitride or boride, mostly measured as liquid drops and then raised by 28% (the median by which the solid metals' calculated surface energies exceed their liquids' measured surface tensions), were 1.3 J/m² too high on average, and their differences hardly beat predicting none (1.15 against 1.26 J/m²). The work functions of 41 faces, nearly all of elements, were 0.31 eV off, and 0.11 eV too low on average. Works between other compounds, and the distance, are unchecked. About a fifth of the library was added after this comparison: most of its magnets, ordered alloys and semimetals, every crystal of over 24 atoms, and those with Pr, Nd or a noble gas.", "properties": {"work of separation": {"bar": "missed, with an error in a change of 1.18 J/m², against a bar of 0.45 and 1.44 for predicting no change", "least_change_taken_as_resolved": "1.45 J/m²"}, "contact potential": {"bar": "missed, with an error in a change of 0.41 eV, against a bar of 0.30 and 0.82 for predicting no change", "least_change_taken_as_resolved": "0.45 eV"}}}, "warnings": ["TiAlN₂ is a small ordered cell, which stands for a crystal whose mixed atoms are usually disordered.", "Nothing tests how far the two crystals would react in time, or whether this interface could be grown. Other faces, endings or oxygen contents can give very different values."], "substrate": {"formula": "TiAlN2", "space_group": "P4/mmm", "lattice_lengths_A": [2.923, 2.923, 4.207], "face": "(110)", "cells_in_the_ending": 1, "outer_planes_before_relaxing": "TiAlN₂, TiAlN₂ at 2.1 Å", "on_the_relaxed_bare_face": "each element's outermost atom lies at a depth of 0.0 Å for N, 0.2 Å for Ti and 0.2 Å for Al", "bare_work_function_eV": 2.43}, "film": {"formula": "NiAl", "space_group": "Pm-3m", "lattice_lengths_A": [2.857, 2.857, 2.857], "face": "(110)", "cells_in_the_ending": 1, "outer_planes_before_relaxing": "NiAl, NiAl at 2.0 Å", "on_the_relaxed_bare_face": "each element's outermost atom lies at a depth of 0.0 Å for Al and 0.2 Å for Ni", "note": "The lattice lengths are the unstrained crystal's, and the bare levels the strained film's.", "bare_work_function_eV": 4.86}, "fit": "3 cells of NiAl(110) on 2 of TiAlN₂(110), with [1-10] along [1-10], in 34.8 Å² and 84 atoms; the film is strained by +2.3% and −1.8% in the plane and +0.6% along its normal", "values": {"work_of_separation_J_per_m2": 1.73, "shortest_distance_across_A": 2.03, "contact_potential_eV": 2.43}, "standard_errors": {}, "definitions": {"work_of_separation_J_per_m2": "The energy to part the interface into two relaxed slabs, with the film still strained.", "shortest_distance_across_A": "The shortest distance between an atom of the substrate and one of the film.", "contact_potential_eV": "The film's work function less the substrate's, on the bare faces that join."}, "search": ["the learned potential PET-MAD, with D3's dispersion, relaxed 32 placings, and has a work of separation of 1.80 J/m² for this one", "TiAlN₂ ends, before relaxing and in one cell of its face, in TiAlN₂, TiAlN₂ at 2.1 Å", "NiAl ends, before relaxing and in one cell of its face, in NiAl, NiAl at 2.0 Å", "TiAlN₂'s indices are on its ordered cell's axes, and its (110) is the (100) face of its parent rock salt"], "other_endings": [], "bonding": "shortest distance across 2.03 Å (Ni–N, the film's atom first); contacts within 1.17 times their covalent radii and 0.7 Å of both atoms' shortest: Ni–N 5.8 per nm² at 2.03 Å, Ni–Al 8.6 per nm² at 2.33–2.57 Å, Al–Ti 11.5 per nm² at 2.83–3.12 Å", "structure": {"cell_A": [[4.134, 0.0, 0.0], [0.0, 8.413, 0.0], [0.0, 0.0, 38.4]], "symbols": "Al Ti N N Al Ti N N Al Ti N N Al Ti N N Al Ti N N Al Ti N N Al Ti N N Al Ti N N Al Ti N N Al Ti N N Al Ti N N Al Ti N N Ni Al Ni Al Ni Al Ni Al Ni Al Ni Al Ni Al Ni Al Ni Al Ni Al Ni Al Ni Al Ni Al Ni Al Ni Al Ni Al Ni Al Ni Al", "substrate_atoms": 48, "positions_from_the_learned_potential_A": [[2.07, 0.0, 7.88], [4.13, 2.1, 7.87], [2.07, 2.1, 7.66], [4.13, 8.41, 7.85], [0.0, 0.0, 9.86], [2.06, 2.1, 9.88], [4.13, 2.1, 9.84], [2.07, 8.41, 9.88], [2.07, 0.0, 11.92], [4.13, 2.1, 11.9], [2.07, 2.1, 11.92], [4.13, 0.0, 11.91], [0.0, 0.0, 13.96], [2.07, 2.1, 13.96], [4.13, 2.11, 13.97], [2.07, 0.0, 13.95], [2.07, 0.0, 16.06], [0.0, 2.07, 16.03], [2.07, 2.1, 16.04], [0.0, 0.0, 15.94], [0.0, 8.41, 18.46], [2.07, 2.1, 18.1], [0.0, 2.14, 18.1], [2.07, 0.0, 17.99], [2.07, 4.21, 7.88], [4.13, 6.31, 7.87], [2.07, 6.31, 7.66], [4.13, 4.21, 7.85], [0.0, 4.21, 9.86], [2.06, 6.31, 9.88], [4.13, 6.31, 9.84], [2.07, 4.21, 9.88], [2.07, 4.21, 11.92], [4.13, 6.31, 11.9], [2.07, 6.31, 11.92], [4.13, 4.21, 11.91], [0.0, 4.21, 13.99], [2.07, 6.31, 13.96], [4.13, 6.3, 13.97], [2.07, 4.21, 13.96], [2.07, 4.21, 16.03], [0.0, 6.34, 16.02], [2.07, 6.31, 16.04], [0.0, 4.21, 16.0], [0.0, 4.21, 18.14], [2.07, 6.31, 18.09], [0.0, 6.28, 18.1], [2.07, 4.21, 17.99], [2.08, 0.0, 30.62], [0.01, 1.4, 30.74], [0.01, 0.0, 28.62], [2.08, 1.4, 28.68], [2.07, 0.0, 26.64], [0.01, 1.4, 26.63], [0.01, 0.0, 24.6], [2.07, 1.43, 24.63], [2.07, 0.0, 22.69], [0.01, 1.49, 22.62], [0.01, 0.0, 20.83], [2.07, 1.37, 20.75], [2.08, 2.81, 30.62], [0.01, 4.21, 30.74], [0.01, 2.8, 28.62], [2.08, 4.21, 28.68], [2.07, 2.8, 26.64], [0.01, 4.21, 26.63], [0.01, 2.84, 24.6], [2.08, 4.21, 24.65], [2.07, 2.92, 22.63], [0.01, 4.21, 22.29], [0.0, 2.55, 20.08], [2.07, 4.21, 20.26], [2.08, 5.61, 30.62], [0.01, 7.01, 30.74], [0.01, 5.61, 28.62], [2.08, 7.01, 28.68], [2.07, 5.61, 26.64], [0.01, 7.01, 26.63], [0.01, 5.57, 24.6], [2.07, 6.99, 24.63], [2.07, 5.5, 22.63], [0.01, 6.92, 22.62], [0.0, 5.87, 20.08], [2.07, 7.04, 20.75]], "relaxed_positions_A": [[2.07, 0.0, 7.88], [4.13, 2.1, 7.87], [2.07, 2.1, 7.66], [4.13, 8.41, 7.85], [0.0, 0.0, 9.86], [2.06, 2.1, 9.88], [4.13, 2.1, 9.84], [2.07, 8.41, 9.88], [2.07, 0.0, 11.92], [4.13, 2.1, 11.9], [2.07, 2.1, 11.92], [4.13, 0.0, 11.91], [0.0, 0.0, 13.98], [2.07, 2.09, 14.01], [4.13, 2.12, 13.97], [2.07, 0.0, 13.95], [2.07, 0.0, 16.1], [0.0, 2.05, 16.08], [2.07, 2.09, 16.06], [0.0, 0.0, 15.93], [0.0, 8.41, 18.6], [2.07, 2.11, 18.11], [0.0, 2.15, 18.16], [2.07, 0.0, 18.03], [2.07, 4.21, 7.88], [4.13, 6.31, 7.87], [2.07, 6.31, 7.66], [4.13, 4.21, 7.85], [0.0, 4.21, 9.86], [2.06, 6.31, 9.88], [4.13, 6.31, 9.84], [2.07, 4.21, 9.88], [2.07, 4.21, 11.92], [4.13, 6.31, 11.9], [2.07, 6.31, 11.92], [4.13, 4.21, 11.91], [-0.0, 4.21, 14.01], [2.07, 6.32, 14.01], [4.13, 6.3, 13.97], [2.07, 4.21, 13.97], [2.07, 4.21, 16.04], [0.0, 6.36, 16.08], [2.07, 6.32, 16.06], [0.0, 4.21, 16.0], [0.0, 4.21, 18.15], [2.07, 6.31, 18.11], [0.0, 6.26, 18.15], [2.07, 4.21, 17.98], [2.08, 0.0, 30.74], [0.01, 1.4, 30.86], [0.01, 0.0, 28.74], [2.08, 1.4, 28.8], [2.07, 0.0, 26.76], [0.01, 1.4, 26.75], [0.0, 0.0, 24.7], [2.07, 1.42, 24.74], [2.07, 0.0, 22.78], [0.0, 1.5, 22.71], [0.0, 0.0, 20.92], [2.07, 1.38, 20.84], [2.08, 2.81, 30.74], [0.01, 4.21, 30.86], [0.01, 2.81, 28.74], [2.08, 4.21, 28.8], [2.07, 2.81, 26.76], [0.01, 4.21, 26.75], [0.0, 2.85, 24.69], [2.07, 4.21, 24.77], [2.07, 2.92, 22.76], [0.0, 4.21, 22.37], [0.0, 2.58, 20.14], [2.07, 4.21, 20.42], [2.08, 5.61, 30.74], [0.01, 7.01, 30.86], [0.01, 5.61, 28.74], [2.08, 7.01, 28.8], [2.07, 5.61, 26.76], [0.01, 7.01, 26.75], [0.0, 5.56, 24.69], [2.07, 6.99, 24.74], [2.07, 5.5, 22.76], [0.0, 6.92, 22.71], [0.0, 5.84, 20.14], [2.07, 7.04, 20.84]], "largest_force_eV_per_A": 0.033}, "run_times": ["structure search with the learned potential PET-MAD and D3 (84 atoms): 149 s on 16 vCPUs (AMD EPYC).", "r²SCAN+rVV10 relaxation of a slab in our DFT code, 3 runs (36 to 84 atoms): 27 to 81 s each on 16 vCPUs (AMD EPYC).", "r²SCAN+rVV10 single point of a slab in our DFT code, 3 runs (36 to 84 atoms): 15 to 107 s each on 16 vCPUs (AMD EPYC)."]}